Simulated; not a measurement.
{"formula": "Gd5Y11O24", "space_group": "P1", "property": "surface energy and band edges", "of": {"face": "(0 1 -1)", "terminations": ["O, with GdO at 0.10 Å, O at 0.21 Å and Y2O at 0.35 Å beneath it as cut", "Y3O3, with GdO3 at 0.26 Å beneath it as cut"]}, "method": {"name": "r²SCAN on a slab, with HSE06 for the band edges that are marked so", "program": "dft", "known_error": "Magnets with a gap are untested, and on ten faces of other crystals ionisation energies were on average 0.8 eV too low in r²SCAN and 0.4 eV off in HSE06, and up to 1.7 and 1.1 too low."}, "notes": ["The slab was started in the crystal's magnetic order, and no other was tried at the face.", "The band edges are the crystal's own, and leave out the face's states in the gap, which either side may hold.", "The moments are sizes, for each element's outermost atoms, however deep those lie. Each is within a sphere whose radius is about 0.4 of its atom's shortest bond, so a change in that bond at the face changes the value by that alone.", "The cut breaks 9.9 Y–O (2.26 to 2.34 Å) and 5.0 Gd–O (2.28 to 2.38 Å) bonds per nm², for the two new faces together.", "The slab's two sides differ, so its energy and stress are their means, and any pair of numbers is in the order of the terminations.", "The slab's atoms weren't shaken in DFT, so any distortion that orders the orbitals at the face may have been missed. In our tests with a U on six faces whose ions have a choice of orbitals, shaking lowered two surface energies, by 12 and 23%.", "The slab is bare and stoichiometric. A learned potential (PET-OMat, with Tb for Gd) chose its cut and starting positions, from which r²SCAN relaxed it, with its middle held. A reconstruction may have been missed.", "The remaining notes are on the crystal's structure and ground state.", "The gap in r²SCAN is typically 20 to 30% too narrow, by our tests.", "r²SCAN can choose the wrong magnetic order, or give one to a crystal that really has none."], "caution": "Some of these results are doubtful; see the notes after them.", "structure": {"cell": {"a": 9.228, "b": 9.244, "c": 9.245, "alpha": 109.54, "beta": 109.39, "gamma": 109.44}, "sites": [["Gd", "1a", 0, 0, 0], ["Gd", "1a", 0.0315, 0.749, 0.2183], ["Gd", "1a", 0.3143, 0.7803, 0.0315], ["Gd", "1a", 0.7489, 0.2802, 0.9668], ["Gd", "1a", 0.8125, 0.7807, 0.5308], ["Y", "1a", 0.0319, 0.2493, 0.716], ["Y", "1a", 0.065, 0.5633, 0.5007], ["Y", "1a", 0.2503, 0.2829, 0.4686], ["Y", "1a", 0.2818, 0.0312, 0.7486], ["Y", "1a", 0.283, 0.5313, 0.2512], ["Y", "1a", 0.4971, 0.4965, 0.9981], ["Y", "1a", 0.5307, 0.8125, 0.7818], ["Y", "1a", 0.5318, 0.3134, 0.2823], ["Y", "1a", 0.5645, 0.0647, 0.4996], ["Y", "1a", 0.7793, 0.5295, 0.7479], ["Y", "1a", 0.782, 0.032, 0.2505], ["O", "1a", 0.011, 0.3024, 0.4891], ["O", "1a", 0.0134, 0.488, 0.2212], ["O", "1a", 0.0224, 0.0033, 0.2646], ["O", "1a", 0.0449, 0.8022, 0.4822], ["O", "1a", 0.0487, 0.7673, 0.9748], ["O", "1a", 0.055, 0.0452, 0.7913], ["O", "1a", 0.2385, 0.4962, 0.9794], ["O", "1a", 0.2532, 0.2635, 0.2114], ["O", "1a", 0.2717, 0.7927, 0.7793], ["O", "1a", 0.2926, 0.2701, 0.7174], ["O", "1a", 0.3157, 0.8015, 0.2938], ["O", "1a", 0.3243, 0.5628, 0.5211], ["O", "1a", 0.5089, 0.0179, 0.7049], ["O", "1a", 0.5105, 0.2914, 0.5208], ["O", "1a", 0.5167, 0.2577, 0.0189], ["O", "1a", 0.5449, 0.0649, 0.2408], ["O", "1a", 0.5501, 0.5704, 0.2779], ["O", "1a", 0.5549, 0.7594, 0.0105], ["O", "1a", 0.7365, 0.7567, 0.7376], ["O", "1a", 0.7474, 0.5405, 0.9865], ["O", "1a", 0.7709, 0.9916, 0.4775], ["O", "1a", 0.7888, 0.0697, 0.0213], ["O", "1a", 0.8123, 0.5172, 0.5094], ["O", "1a", 0.8236, 0.3031, 0.7574]], "relaxed_in": "r²SCAN", "starting_structure": "a guess, made by putting other elements into another crystal's structure, and relaxing or resizing it with learned potentials", "slab": {"atoms": 120, "thickness_A": 22.7, "surface_cell": {"a": 9.23, "b": 9.25, "gamma": 109.5}}}, "values": {"mean_surface_energy_J_per_m2": 1.3, "ionisation_energy_eV": [5.07, 4.9], "electron_affinity_eV": [0.77, 0.61], "ionisation_energy_hse06_eV": [5.81, 5.66], "electron_affinity_hse06_eV": [0.38, 0.23], "filled_surface_states_above_valence_top_eV": 0.33, "empty_surface_states_below_conduction_bottom_eV": 0.64, "mean_tensile_surface_stress_averaged_over_directions_N_per_m": 0.3, "outer_atoms_move_out_from_slab_middle_A": [{"O": -0.09}, {"Y": -0.19, "O": -0.07}], "moment_within_spheres_of_topmost_atoms_μB": [{"Gd": 6.77}, {"Gd": 6.83}], "their_moment_within_spheres_in_the_crystal_μB": [{"Gd": 6.85}, {"Gd": 6.85}]}, "ground_state": {"method": "r²SCAN", "program": "dft", "energy_above_hull_meV_per_atom": 1, "magnetic_order": "ferrimagnetic", "kind_of_order_is_decided_in_this_method": false}, "notes_on_the_results": {"notes": ["The lowest of the face's empty states lies only 1.25 eV under the lower of the two vacuum levels. If it's on that side, it may reach well outside the face.", "Another cut of this face gives 1.31 J/m², as the mean of its two sides.", "The remaining notes are on the crystal's structure and ground state.", "The magnetic order is undecided, since the lowest states are too close to rank with confidence.", "The gap depends on the order: in r²SCAN and on the same k-points, another state, with opposed spins and no net moment, has a gap that is 0.05 eV wider."]}, "run_times": {"this_property": ["The learned potential PET-OMat, first guess at the structure, which DFT may not use (40 atoms): 13 s on 4 vCPUs (AMD EPYC).", "The learned potential PET-OMat, screening and relaxations of candidate slabs, 4 runs: from 84 s (at most 96 atoms, 1 face) to 4.8 min (at most 200 atoms, 7 faces) on 16 vCPUs (AMD EPYC), summing to 12 min.", "r²SCAN single point, 23 runs (spin-polarised): from 49 s (40 atoms, 32 k-points) to 11 min (240 atoms, 4 k-points, cell with vacuum) on 16 vCPUs (AMD EPYC), summing to 71 min.", "r²SCAN relaxation in a fixed cell, 9 runs (4 k-points, spin-polarised, cell with vacuum): from 1.8 min (80 atoms, 4 steps) to 7.6 min (160 atoms, 5 steps) on 16 vCPUs (AMD EPYC), summing to 28 min.", "r²SCAN relaxation in a fixed cell (240 atoms, 4 k-points, spin-polarised, cell with vacuum, 5 steps): 8.8 min on 32 vCPUs (AMD EPYC).", "r²SCAN single point with band energies, 7 runs (spin-polarised): from 20 s (40 atoms, 2×2×2 k-mesh, bands at 1 k-point) to 28 min (240 atoms, 4 k-points, bands at 14 k-points, cell with vacuum) on 16 vCPUs (AMD EPYC), summing to 60 min.", "HSE06 single point with band energies (40 atoms, 2×2×2 k-mesh, bands at 1 k-point, spin-polarised): 76 s on 32 vCPUs (AMD EPYC).", "HSE06 single point, 5 runs (spin-polarised, cell with vacuum): from 4.7 min (80 atoms, 4 k-points) to 6.6 min (160 atoms, 1 k-point) on 16 vCPUs (AMD EPYC), summing to 26 min.", "Together these used 58 vCPU-hours.", "These runs were for 5 cuts of its faces together."]}}